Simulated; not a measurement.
{"formula": "Sc2CrIr5B2", "space_group": "P4/mbm", "property": "Mössbauer parameters", "of": {"nucleus": "193Ir"}, "method": {"name": "r²SCAN", "program": "dft", "known_error": "These runs use the DFT code's usual PAW data, as the ground state did."}, "notes": ["The hyperfine field rests on the calculated magnetic order, leaves out its orbital and dipolar parts, which can be as large, and isn't given as a value. It has hardly been tested at this nucleus, and may be several times off.", "Spin–orbit coupling is left out, which can move the gradients at and beside Ir. In our tests it moved some heavy elements' by next to nothing, and Bi's in Bi₂Se₃ by over half.", "The gradients are those of the magnetic state, whose order, uneven filling of the orbitals or slight distortion can give a site a gradient or an asymmetry that the structure's symmetry forbids.", "Where the asymmetry is near 1, the signs and Vzz's axis say little.", "A range runs over a site's atoms, which the magnetic state makes differ.", "The line was fitted to shifts from −2.26 to +0.26 mm/s, so one outside that range may be further off.", "The remaining notes are on the crystal's structure and ground state.", "r²SCAN can give a metal moments that are too large, or that the real one lacks, and can choose the wrong order."], "caution": "The crystal's structure or ground state is in some doubt; see the notes after the results.", "structure": {"cell": {"a": 9.386, "c": 3.042}, "sites": [["Sc", "4g", 0.1767, 0.6767, 0], ["Cr", "2a", 0, 0, 0], ["Ir", "2c", 0, 0.5, 0.5], ["Ir", "8j", 0.0705, 0.218, 0.5], ["B", "4g", 0.377, 0.877, 0]], "relaxed_in": "r²SCAN", "starting_structure": "a calculated one from the Materials Cloud three-dimensional crystals database, as copied in the data set Massive Atomic Diversity"}, "values": {"sites": {"Ir1": {"isomer_shift_mm_per_s": {"from": 0.34, "to": 0.36}, "quadrupole_splitting_mm_per_s": 2.64, "Vzz_1e21_V_per_m2": 15.1, "asymmetry": {"from": 0.85, "to": 0.96}, "Vzz_axis": "along c", "contact_hyperfine_field_T": null}, "Ir2": {"isomer_shift_mm_per_s": {"from": 0.25, "to": 0.28}, "quadrupole_splitting_mm_per_s": {"from": 1.63, "to": 1.75}, "Vzz_1e21_V_per_m2": {"from": 9.3, "to": 10.6}, "asymmetry": {"from": 0.64, "to": 0.94}, "Vzz_axis": "along c", "contact_hyperfine_field_T": null}}, "mean_isomer_shift_mm_per_s": 0.28}, "ground_state": {"method": "r²SCAN", "program": "dft", "energy_above_hull_meV_per_atom": 0, "magnetic_order": "antiferromagnetic"}, "notes_on_the_results": {"notes": ["The parameters are for atoms at rest. Velocities are for the γ ray of 73 keV. The splitting has the sign of eQVzz, for the ground level's tabulated quadrupole moment Q of +751 mb (Stone, IAEA, INDC(NDS)-0833, 2021). A site's number counts its element's sites in the structure's order.", "At Ir1 the calculation gives a contact hyperfine field of zero.", "At Ir2 the calculation gives a contact hyperfine field of size 0.0 to 17.7 T.", "By Löwdin's projections in the DFT code, Ir1's d orbitals hold 7.88 electrons, and dxy + dx²−y² − (dxz + dyz)/2 − dz² is +0.03, with z along the axis of Vzz; Ir2's d orbitals hold 7.94 electrons, and dxy + dx²−y² − (dxz + dyz)/2 − dz² is +0.05, with z along the axis of Vzz. These counts move charge from anions to cations, so they compare only between sites with like neighbours, and to about 0.03 electron. A positive imbalance makes Vzz more positive, but uneven p orbitals, which aren't counted, often outweigh it.", "The isomer shift is against Ir metal, from the density at the nucleus by a straight line that is fitted to the measured shifts of 7 sites. So few sites make the known error itself unsure, and five of them are complex ions, which we calculated in salts of our own choice.", "The remaining notes are on the crystal's structure and ground state.", "A non-collinear magnetic order, of which none was calculated, is likely to be lower.", "In its magnetic order, a distortion shifts atoms by up to 0.02 Å, which is averaged out in the structure that is given."]}, "run_times": {"this_property": ["r²SCAN single point with electric field gradients (80 atoms, 96 k-points, spin-polarised): 7.4 min on 16 vCPUs (Intel Xeon).", "r²SCAN single point with electric field gradients on a coarser k-mesh as a check (80 atoms, 72 k-points, spin-polarised): 11 min on 16 vCPUs (Intel Xeon).", "r²SCAN single point (80 atoms, 96 k-points, spin-polarised): 9.1 min on 16 vCPUs (AMD EPYC).", "Together these used 7.3 vCPU-hours."]}}